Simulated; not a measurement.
{"formula": "CdAs2", "space_group": "Pna2_1", "property": "band gap", "method": {"name": "HSE06, without phonons or spin–orbit coupling, but for the values that name the coupling", "program": "dft", "known_error": "In our tests on 150 semiconductors to which it gave 1 to 4 eV, HSE06 missed the measured gap by 0.3 eV on average, and was up to about 1 eV too narrow in ionic ones."}, "notes": ["Coordinates of k are in the reciprocal axes of the conventional cell."], "caution": "The crystal's structure or ground state is in some doubt; see the notes after the results.", "structure": {"cell": {"a": 10.315, "b": 5.673, "c": 5.546}, "sites": [["Cd", "4a", 0.1514, 0.1091, 0], ["As", "4a", 0.0061, 0.7428, 0.1541], ["As", "4a", 0.1292, 0.434, 0.3407]], "relaxed_in": "r²SCAN+rVV10", "starting_structure": "a calculated one from the Alexandria database"}, "values": {"band_gap_eV": 1.65, "gap_type": "direct", "valence_top_at": "zone-boundary point k = (0.5, 0.5, 0.5)", "conduction_bottom_at": "zone-boundary point k = (0.5, 0.5, 0.5)", "least_direct_gap_eV": 1.65, "band_gap_with_spin_orbit_eV": 1.65}, "measured": ["Measured on CdAs2 (I4122): band gap 1.0 eV (approximate value, crystalline).", "Measured on CdAs2 (I4122): band gap 1.0 eV (298 K).", "Measured on CdAs2 (tetragonal, I4122): band gap 1.0 eV."], "ground_state": {"method": "r²SCAN+rVV10", "program": "dft", "energy_above_hull_meV_per_atom": 24, "band_gap_eV": 1.24, "magnetic_order": "none"}, "notes_on_the_results": {"notes": ["The valence bands are as high at a point near k = (0, 0, 0.22), to within 0.01 eV.", "Spin–orbit coupling doesn't change the gap in r²SCAN on this structure, and so is taken not to change HSE06's.", "The remaining notes are on the crystal's structure and ground state.", "The crystal lies 24 meV per atom above another structure of this formula, one from the Materials Project in space group I4_122."]}, "run_times": {"this_property": ["HSE06 single point with band energies (12 atoms, 75 k-points, bands at 9 k-points): 2.1 min on 16 vCPUs (AMD EPYC).", "r²SCAN single point, 2 runs (12 atoms): 13 s (36 k-points) and 30 s (120 k-points) on 4 vCPUs (AMD EPYC).", "r²SCAN single point with band energies (12 atoms, 36 k-points, bands at 74 k-points): 17 s on 16 vCPUs (AMD EPYC).", "r²SCAN single point with band energies, 3 runs (12 atoms, 36 k-points): from 16 s (bands at 4 k-points) to 37 s (bands at 43 k-points) on 4 vCPUs (AMD EPYC), summing to 75 s.", "r²SCAN+SOC single point with band energies (12 atoms, 36 k-points, with a search for the band edges over many further k-points): 80 s on 16 vCPUs (AMD EPYC).", "Together these used 68 vCPU-minutes.", "Of these, the runs added for a study of the band edges with spin–orbit coupling (methods run: r²SCAN, r²SCAN+SOC) used 34 vCPU-minutes.", "A calculation may also rest on runs that weren't added for it."]}}